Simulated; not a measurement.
{"formula": "Pr2(C2O4)(HPO3)2·4H2O", "space_group": "P-1", "property": "lattice thermal conductivity", "of": {"temperature_K": 600}, "method": {"name": "the phonons' Boltzmann equation with three-phonon, four-phonon and isotope scattering, and wave-like tunnelling between branches, on forces from r²SCAN", "program": "Our DFT code, phono3py 4.13 and FourPhonon 1.3, with our own scripts for the force constants", "known_error": "In our tests near 300 K, some in PBEsol, crystals that were too anharmonic for this method or had imaginary modes came out at 0.3 to 4 times the measured value."}, "notes": ["An element's sites are numbered in the order in which the structure lists them.", "Wavevectors q are in the reciprocal axes of the conventional cell.", "Our tests of these vibrations against measurement had no crystal with a partly filled 4f shell in the core.", "The remaining notes are on the crystal's structure and ground state.", "Pr is calculated as trivalent, with its 4f electrons held in the core, so their moment and levels are left out. Its PAW file is pslibrary's, regenerated with an added f projector that was set by agreement with VASP.", "Pr's filled 4f level can really lie above the anions' bands, and narrow the gap greatly.", "The gap in r²SCAN is usually too narrow, unless a real 4f level lies inside it."], "caution": "Some of these results are doubtful; see the notes after them.", "structure": {"cell": {"a": 6.701, "b": 7.092, "c": 7.646, "alpha": 109.89, "beta": 94.69, "gamma": 90.03}, "sites": [["Pr", "2i", 0.1325, 0.2251, 0.4363], ["H", "2i", 0.1765, 0.5188, 0.8357], ["H", "2i", 0.2885, 0.3344, 0.8706], ["H", "2i", 0.3849, 0.7144, 0.3036], ["H", "2i", 0.4413, 0.8382, 0.0603], ["H", "2i", 0.4709, 0.2383, 0.1308], ["C", "2i", 0.068, 0.9122, 0.0011], ["P", "2i", 0.3271, 0.7475, 0.483], ["O", "2i", 0.0605, 0.7621, 0.8541], ["O", "2i", 0.176, 0.9332, 0.1482], ["O", "2i", 0.1814, 0.5753, 0.4705], ["O", "2i", 0.2017, 0.9378, 0.5386], ["O", "2i", 0.2067, 0.3775, 0.7791], ["O", "2i", 0.4417, 0.2234, 1.0001], ["O", "2i", 0.4837, 0.2369, 0.3894]], "relaxed_in": "r²SCAN", "starting_structure": "a measured one from the Crystallography Open Database"}, "values": {"conductivity_W_per_m_K": null}, "ground_state": {"method": "r²SCAN", "program": "our DFT code", "energy_above_hull_meV_per_atom": 118, "magnetic_order_without_4f_moments": "none"}, "notes_on_the_results": {"notes": ["The conductivity isn't settled, since at 600 K the calculated widths of its phonons are on average 69.0% of their frequencies, counting none as over 100%, and we trust this perturbation theory only up to 8%. Without four-phonon scattering, whose calculated rates are unsure once they are so high, the mean width would be 9.8%. The fitted force constants give no imaginary phonon.", "The solution itself came to 1.62 W/(m K), as a mean over directions. That and the figures below may be far off, and count as no values. In our tests, crystals that were too anharmonic mostly came out at 0.4 to 0.9 times their measured conductivities, but CuI at 4 times. The force constants were fitted to the forces in 142 randomly displaced supercells, with Born charges found by perturbation theory in our DFT code with r²SCAN.", "By direction, the solution came to 1.42 W/(m K) along a, 1.20 along b and 2.16 along c, and its principal values are 0.69, 1.91 and 2.25. The lowest lies 40° from b.", "The heat capacity is 2.70 MJ/(m³ K). In displacements as large as classical thermal motion's, the cubic forces are 22% of the harmonic ones. The strongest bonds set that figure, which says little of a loosely held atom. Over all the modes, most of which carry little heat, the phonons' widths are on average 69.0% of their frequencies, and would be 9.8% without four-phonon scattering. Four-phonon collisions make 74% of the scattering of those that carry the heat.", "Half of the heat is carried by phonons below 37 cm⁻¹, and nine tenths below 1126, in a spectrum that reaches 3684 and whose widest gap runs from 2504 to 3358. Half is carried by free paths of over 0.75 nm, in modes that hold 0.32% of the heat capacity. Half is carried by phonons that are faster than 2.2 km/s, and half by those that live longer than 0.29 ps. These medians follow whichever modes still carry the heat, so more scattering can raise them. Those figures are of the mean over directions. In the worst one, half of the heat is carried by modes that hold 0.51% of the heat capacity, and the carriers' velocities have a median component that way of 1.2 km/s, and their lifetimes a median of 0.17 ps. In the best, those are 0.10%, 1.7 km/s and 1.2 ps.", "By frequency, in steps of 200 cm⁻¹ from zero, the shares of the heat are 75, 6, 0, 0, 0 and 17%, with 1% above 1200. By branch, counted from the lowest at each wavevector, the first 6 carry 35, 22, 4, 1, 1 and 0%, and the other 84 together 38%.", "These are the 8 modes with the largest shares of the heat on this mesh of 175 wavevectors, each with its number of equivalent wavevectors, its frequency, speed and lifetime, and their joint share: branch 1 at q = (1/7, 0, 0), ×2, 15 cm⁻¹, 2.6 km/s, 5.1 ps, 11.6%; branch 2 at q = (0, 0, 1/5), ×2, 21 cm⁻¹, 2.2 km/s, 3.8 ps, 8.7%; branch 2 at q = (1/7, 0, 0), ×2, 19 cm⁻¹, 2.6 km/s, 1.8 ps, 4.0%; branch 1 at q = (0, 1/5, 0), ×2, 22 cm⁻¹, 1.9 km/s, 1.7 ps, 3.1%; branch 1 at q = (1/7, 1/5, 0), ×2, 27 cm⁻¹, 2.2 km/s, 1.6 ps, 2.9%; branch 2 at q = (0, 1/5, −1/5), ×2, 27 cm⁻¹, 2.5 km/s, 0.91 ps, 2.7%; branch 1 at q = (2/7, 0, 0), ×2, 29 cm⁻¹, 2.2 km/s, 1.9 ps, 2.6%; branch 1 at q = (0, 1/5, −1/5), ×2, 23 cm⁻¹, 2.2 km/s, 1.1 ps, 2.5%. The modes nearest Γ also stand for the longer waves that the mesh misses, so their shares, and those of the lowest frequencies, depend on the mesh. The four-phonon rates are sampled at random, so the lifetime and share of a mode that is scattered mostly that way can be far off.", "It would be 23% higher without four-phonon scattering, the same with one isotope of each element, and the same by relaxation times. Tunnelling between modes gives 96% of it, or 1.6 W/(m K), which is left out of the shares of the heat above. In grains of 100 nm, whose walls scatter every phonon, it is 1.62 W/(m K), or 100% as much. That includes 1.6 W/(m K) of tunnelling, which was calculated again with the walls' scattering added to the modes' widths. Of the heat in those grains, tunnelling aside, half is carried below 39 cm⁻¹ and nine tenths below 1127, and the lowest three branches carry 59%. With tunnelling, the conductivity within such a grain is 1.42 W/(m K) along a, 1.20 along b and 2.16 along c. Tunnelling isn't calculated again for the mean values without four-phonon scattering and with one isotope of each element, but is held at 1.6 W/(m K).", "By the fitted force constants, the lowest optical mode at Γ is 55 cm⁻¹, with 86% of its kinetic energy on O (79% on O6); and the lowest mode of the waves that double the cell, at q = (0, 0, 1/2), is 27 cm⁻¹, with 60% of its kinetic energy on Pr, 27% on O and 13% on P. Under 40 cm⁻¹ the fit can be off by tens of cm⁻¹, and can hide a weak instability. A mode can be low because its atoms are heavy, so these shares needn't show which atom is held most loosely.", "At 600 K its phonons are strongly damped. Heat then also shifts their frequencies, which is left out, and can change the value by a third or more. The widths and the four-phonon share may be too high, and the conductivity too low, since the crystal has stiff bonds, with phonons up to 3684 cm⁻¹, and where such bonds swing, as in a molecular ion, this method can overstate four-phonon scattering. The 4f levels of Pr, which scatter phonons and hold heat in a real crystal, are left out. Hydrogen's zero-point motion is large, and its effect on the force constants is left out. In our test, r²SCAN gave LiH 1.5 times its measured conductivity, and NaH 3 times a pressed pellet's.", "A separate calculation of its harmonic spectrum, by frozen waves, found no imaginary mode at its own wavevectors."]}, "run_times": {"this_property": ["Drawing of randomly displaced supercells: 9 s on 4 vCPUs (AMD EPYC).", "Our DFT code, r²SCAN single point, 144 runs: from 5 s (90 atoms, 4 k-points) to 39 s (150 atoms, 2×2×2 k-mesh) on 16 vCPUs, summing to 29 min.", "Our DFT code, r²SCAN single point, 2 runs (90 atoms, 2 k-points): 18 to 20 s each on 4 vCPUs (Intel Xeon).", "Our DFT code, r²SCAN DFPT permittivity and Born charges with their ground state (30 atoms, 36 k-points): 91 s on 16 vCPUs (AMD EPYC).", "phono3py and FourPhonon, phonon Boltzmann transport with three-phonon scattering and randomly sampled four-phonon processes, after a fit of force constants to given forces (30 atoms, 175 three-phonon q-points): 24 min on 32 vCPUs (AMD EPYC).", "Together these used 21 vCPU-hours."]}}